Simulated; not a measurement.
{"formula": "KMnF4·H2O", "space_group": "C2/c", "property": "electric field gradients and quadrupole couplings", "method": {"name": "r²SCAN+U (U = 1.7 eV on Mn)", "program": "dft", "known_error": "In our tests on 74 crystals, none a known magnet or with a U, 83 quadrupole couplings lay typically 10% from the measured ones, but small ones can be far off, and in four salts with nearly degenerate d orbitals Fe's Mössbauer splittings were mostly 1.6 to 3 times too large."}, "notes": ["The gradients are for atoms at rest. Vzz is the tensor's principal value of largest size. A coupling is the size of eQVzz/h, for the isotope's tabulated quadrupole moment Q (Stone, IAEA, INDC(NDS)-0833, 2021). A site's number counts its element's sites in the structure's order.", "The gradients are those of the magnetic state, whose order, uneven filling of the orbitals or slight distortion can give a site a gradient or an asymmetry that the structure's symmetry forbids. Where it makes a site's atoms differ, the largest is given. An NQR line leaves out the hyperfine field of that order, which would split it.", "Our tests had no ²H. Where water or a CH₃, NH₃ or NH₄ group turns, a measured coupling is an average, and can be far smaller.", "The remaining notes are on the crystal's structure and ground state.", "In our tests on five chlorides and bromides, the gap in r²SCAN with a U was up to 1.5 eV too narrow. We have tested no fluoride, whose gap may be several eV too narrow.", "r²SCAN+U can choose the wrong magnetic order, or give one to a crystal that really has none."], "caution": "Some of these results are doubtful; see the notes after them.", "values": {"sites": {"K": {"Vzz_1e21_V_per_m2": -1.62, "asymmetry": 0.94, "isotope": "39K", "quadrupole_coupling_size_MHz": 2.36, "highest_NQR_line_MHz": 1.34}, "Mn1": {"Vzz_1e21_V_per_m2": 5.25, "asymmetry": 0.2, "Vzz_axis": "towards a neighbouring F", "isotope": "55Mn", "quadrupole_coupling_size_MHz": 41.9, "highest_NQR_line_MHz": 12.5}, "Mn2": {"Vzz_1e21_V_per_m2": -5.26, "asymmetry": 0.16, "Vzz_axis": "at 87° to its shortest bond (to F)", "isotope": "55Mn", "quadrupole_coupling_size_MHz": 42.0, "highest_NQR_line_MHz": 12.5}, "O": {"Vzz_1e21_V_per_m2": -13.0, "asymmetry": 0.75, "isotope": "17O", "quadrupole_coupling_size_MHz": 8.04, "highest_NQR_line_MHz": 2.22}, "H1": {"Vzz_1e21_V_per_m2": 3.5, "asymmetry": 0.11, "isotope": "2H", "quadrupole_coupling_size_MHz": 0.242, "highest_NQR_line_MHz": 0.188}, "H2": {"Vzz_1e21_V_per_m2": 3.64, "asymmetry": 0.1, "isotope": "2H", "quadrupole_coupling_size_MHz": 0.252, "highest_NQR_line_MHz": 0.195}, "F1": {"Vzz_1e21_V_per_m2": 9.8, "asymmetry": 0.15}, "F2": {"Vzz_1e21_V_per_m2": 8.93, "asymmetry": 0.18}, "F3": {"Vzz_1e21_V_per_m2": 7.37, "asymmetry": 0.4}, "F4": {"Vzz_1e21_V_per_m2": 10.6, "asymmetry": 0.09}}}, "structure": {"cell": {"a": 13.706, "b": 6.181, "c": 10.332, "beta": 103.42}, "sites": [["K", "8f", 0.0784, 0.2392, 0.4432], ["Mn", "4c", 0.25, 0.25, 0], ["Mn", "4e", 0, 0.7468, 0.25], ["O", "8f", 0.2389, 0.3165, 0.1976], ["H", "8f", 0.1804, 0.4052, 0.2003], ["H", "8f", 0.2035, 0.1059, 0.7496], ["F", "8f", 0.069, 0.4689, 0.6826], ["F", "8f", 0.073, 0.0394, 0.6886], ["F", "8f", 0.1013, 0.2416, 0.9404], ["F", "8f", 0.2476, 0.4642, 0.4643]], "relaxed_in": "r²SCAN+U (U = 1.7 eV on Mn)", "starting_structure": "a measured one from the Crystallography Open Database"}, "ground_state": {"method": "r²SCAN+U", "program": "dft", "energy_above_hull_meV_per_atom": 3, "magnetic_order": "ferrimagnetic"}, "notes_on_the_results": {"notes": ["By Löwdin's projections, Mn1's d orbitals hold 4.89 electrons, and dxy + dx²−y² − (dxz + dyz)/2 − dz² is +0.50, with z along the axis of Vzz; Mn2's d orbitals hold 4.88 electrons, and dxy + dx²−y² − (dxz + dyz)/2 − dz² is −0.51, with z along the axis of Vzz. These counts move charge from anions to cations, so they compare only between sites with like neighbours, and to about 0.03 electron. A positive imbalance makes Vzz more positive, but uneven p orbitals, which aren't counted, often outweigh it.", "Where the asymmetry is near 1, Vzz's sign and axis say little.", "The remaining notes are on the crystal's structure and ground state.", "The electrons with a U may settle in several states, and this is the lowest that a search found in this cell."]}, "run_times": {"this_property": ["r²SCAN+U single point with electric field gradients (36 atoms, 108 k-points, spin-polarised): 41 s on 16 vCPUs (AMD EPYC).", "r²SCAN+U single point (36 atoms, 108 k-points, spin-polarised): 74 s on 16 vCPUs (AMD EPYC).", "Together these used 31 vCPU-minutes."]}}